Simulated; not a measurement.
{"formula": "Cs2NaAs", "space_group": "P6_3/mmc", "property": "spin–orbit splittings at the band edges", "method": {"name": "r²SCAN with spin–orbit coupling", "program": "dft", "known_error": "In our tests on 11 semiconductors with no atom heavier than tellurium, r²SCAN's split-off energies were typically 5% under the measured ones (in Carrier and Wei, arXiv:cond-mat/0403409), while its gaps are usually too narrow, and its spin splittings have had only one test against measurement (Sakano et al., arXiv:1205.3005)."}, "notes": ["The bands, and so the gap, were made self-consistent with spin–orbit coupling, with no atom moved.", "The crystal has an inversion, which with time reversal keeps every level twofold, so no band's spins are split."], "caution": "The crystal's structure or ground state is in some doubt; see the notes after the results.", "structure": {"cell": {"a": 5.436, "c": 12.195}, "sites": [["Cs", "4f", "1/3", "2/3", 0.5898], ["Na", "2b", 0, 0, 0.25], ["As", "2c", "1/3", "2/3", 0.25]], "relaxed_in": "r²SCAN+rVV10", "starting_structure": "a calculated one, made by putting other elements into a structure from the Materials Project or the Crystallography Open Database and relaxing it with the learned potential PET-OMat"}, "values": {"r²SCAN_gap_without_the_coupling_eV": 0.75, "r²SCAN_gap_with_the_coupling_eV": 0.73, "valence_top_at": "H", "conduction_bottom_at": "Γ", "valence_spin_splitting_meV": 0, "valence_spin_splitting_coefficient_α_eV_Å": 0, "conduction_spin_splitting_meV": 0, "conduction_spin_splitting_coefficient_α_eV_Å": 0}, "ground_state": {"method": "r²SCAN+rVV10", "program": "dft", "energy_above_hull_meV_per_atom": 0, "magnetic_order": "none"}, "notes_on_the_results": {"notes": ["Without the coupling, neither edge is a threefold level that lies clear of the other bands, so no split-off energy is given.", "The remaining notes are on the crystal's structure and ground state.", "The crystal's relaxation moved far from the starting structure.", "At its size, the gap in r²SCAN+rVV10 is typically 20 to 40% too narrow, by our tests, and can be under half the real one."]}, "run_times": {"this_property": ["r²SCAN single point, 2 runs (8 atoms): 12 s (50 k-points) and 15 s (147 k-points) on 4 vCPUs (Intel Xeon).", "r²SCAN single point with band energies, 3 runs (8 atoms, 108 k-points): from 10 s (bands at 12 k-points) to 18 s (bands at 61 k-points) on 4 vCPUs (Intel Xeon), summing to 39 s.", "r²SCAN+SOC single point with band energies (8 atoms, 75 k-points, with a search for the band edges over many further k-points): 16 s on 16 vCPUs (Intel Xeon).", "Together these used 8.7 vCPU-minutes."]}}